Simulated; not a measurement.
{"formula": "NiFe(PO4)2", "space_group": "R3", "property": "magnetic ground state among collinear orders", "method": {"name": "r²SCAN", "program": "dft", "known_error": "On oxides and halides that come out as metals without a U in our tests, it told rightly whether a magnet has a net moment or is an antiferromagnet in 25 of 44, and gave moments to 32 of 38 that have no magnetic order. Its competing phases and elements may have used any of our builds. Put on one zero, their energies agreed within 0.13 meV per atom in nine of ten, but about one magnetic run in fifty ended in another state."}, "notes": ["The moments are spins alone, and a site's is that within a sphere whose radius is about 0.4 of its atom's shortest bond.", "A label such as Ni1 counts that element's sites, in the structure's order.", "The polarisation is averaged over about 0.1 eV.", "Without a U, r²SCAN can turn an insulating oxide or halide with moments into a metal.", "r²SCAN can give a metal moments that are too large, or that the real one lacks, and can choose the wrong order."], "caution": "Some of these results are doubtful; see the notes after them.", "values": {"magnetic_order": "ferromagnetic", "kind_of_order_is_decided_in_this_method": false, "net_moment_μB_per_formula_unit": 6.0, "magnetisation_T": 0.5, "site_moments_μB": {"Ni1": 1.71, "Ni2": 0.47, "Ni3": 1.69, "Fe1": 3.6, "Fe2": 3.82, "Fe3": 3.72, "O1": 0.08, "O2": 0.09, "O3": 0.06, "O4": 0.08, "O5": 0.07, "O8": 0.08}, "spin_polarisation_at_fermi_level_percent": 100, "whole_band_gap_of_the_insulating_spin_eV": 1.39, "list_of_orders": [{"order": "parallel spins", "energy_meV_per_magnetic_atom": 0}, {"order": "spins opposed in all of the Ni1–Ni2 pairs at 2.84 Å, all of the Fe3–Ni1 pairs at 2.85 Å and none of the Fe2–Ni3 pairs at 2.88 Å", "energy_meV_per_magnetic_atom": 1.9}, {"order": "spins opposed in all of the Ni1–Ni2 pairs at 2.84 Å, none of the Fe3–Ni1 pairs at 2.85 Å and all of the Fe2–Ni3 pairs at 2.88 Å", "energy_meV_per_magnetic_atom": 2.4}, {"order": "Fe opposed to Ni (spins opposed in none of the Ni1–Ni2 pairs at 2.84 Å, all of the Fe3–Ni1 pairs at 2.85 Å and all of the Fe2–Ni3 pairs at 2.88 Å) (1.7 to 2.1 μB on Ni)", "energy_meV_per_magnetic_atom": 131}]}, "structure": {"cell": {"a": 8.447, "c": 20.171}, "sites": [["Ni", "3a", 0, 0, 0], ["Ni", "3a", 0, 0, 0.1408], ["Ni", "3a", 0, 0, 0.5015], ["Fe", "3a", 0, 0, 0.3574], ["Fe", "3a", 0, 0, 0.6444], ["Fe", "3a", 0, 0, 0.8588], ["P", "9b", 0.0021, 0.7036, 0.7528], ["P", "9b", 0.0422, 0.3778, 0.9157], ["O", "9b", 0.0327, 0.1911, 0.9262], ["O", "9b", 0.0167, 0.1998, 0.3118], ["O", "9b", 0.003, 0.8283, 0.4268], ["O", "9b", 0.0002, 0.8017, 0.8152], ["O", "9b", 0.1354, 0.6678, 0.3568], ["O", "9b", 0.1337, 0.4795, 0.8519], ["O", "9b", 0.1812, 0.694, 0.7436], ["O", "9b", 0.1636, 0.4886, 0.2412]], "relaxed_in": "r²SCAN", "starting_structure": "a calculated one from the Alexandria database"}, "ground_state": {"method": "r²SCAN", "program": "dft", "energy_above_hull_meV_per_atom": 70}, "notes_on_the_results": {"notes": ["By their coarse meshes of k-points, the list's energies can be several meV off.", "In r²SCAN+U the crystal comes out antiferromagnetic instead.", "The magnetic order is undecided, since the lowest states are too close to rank with confidence. One of them has a net moment of 4.7 μB per formula unit, and the values are for another.", "This is the lowest state found from 50 collinear starts. The list's distances and energies, per Ni or Fe atom, are from rougher runs with fewer k-points, on the structure relaxed from parallel spins. The list leaves out further states, from +3.2 up.", "The Ni and Fe ions lie on a symmetry axis and, by a rough count from the net moment, may have their d level partly filled, and no run started from a Jahn–Teller distortion that alternates from ion to ion. So r²SCAN could have missed a gap that needs such a distortion, or an order of the orbitals or charges.", "The ground state's Fermi level lies about 0.6 eV below a gap of about 0.4 eV, with 3 holes between them for every 36 atoms. It is a half-metal, with its gap in the minority spin."]}}